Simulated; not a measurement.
{"formula": "CsSmMnSe3", "space_group": "Cmcm", "property": "dielectric response", "method": {"name": "r²SCAN+rVV10 finite displacements for the vibrations and the Born charges, by forces and Berry phases, and HSE06 perturbation theory for the electronic permittivity, at 0 K, in its magnetic order and averaged over that order's domains", "program": "our DFT code", "known_error": "In our tests of this method on magnetic insulators in which HSE06 gave a value, most of them with a U, the electronic permittivity was typically 5% from the measured one (12 crystals, whose mean errors reached 10%), and the static one typically 7% (15, many measured at room temperature, whose mean errors reached 21%), but no tested crystal had 4f in the core."}, "notes": ["The indices and the reflectance, at normal incidence, hold well below the gap and above the vibrations, and the polarisability is by Clausius and Mossotti's relation. A single permittivity is a mean over directions, and the single index and the reflectance follow from the mean electronic permittivity. The principal indices are listed lowest first, and the birefringence is their spread.", "Tensors have x along a and y in the plane of a and b, and a Born tensor is that of the atom at its site's listed position, with a row for each direction of the field. An element's sites are numbered in the structure's order.", "The listed frequencies are harmonic, at Γ and transverse, with each degenerate set given once. Stability away from Γ wasn't calculated.", "The remaining notes are on the crystal's structure and ground state.", "Sm is calculated as trivalent, with its 4f electrons held in the core, so their moment and levels are left out. Its PAW file is pslibrary's, regenerated with an added f projector that was set by agreement with VASP.", "Sm's empty 4f level may really lie below the conduction band, and narrow the gap.", "Without a U, the gap in r²SCAN+rVV10 of a compound with moments on an open d shell can be several times too narrow.", "r²SCAN+rVV10 can choose the wrong magnetic order, or give one to a crystal that really has none."], "caution": "Some of these results are doubtful; see the notes after them.", "values": {"static_permittivity": 10.1, "electronic_permittivity": 4.95, "ionic_permittivity": 5.11, "refractive_index": 2.22, "principal_refractive_indices": [2.007, 2.316, 2.335], "birefringence": 0.328, "reflectance_below_the_gap": 0.144, "electronic_polarisability_Å3_per_formula_unit": 25.3, "static_permittivity_tensor": [[11.8, 0, 0], [0, 6.43, 0], [0, 0, 11.9]], "electronic_permittivity_tensor": [[5.37, 0, 0], [0, 4.03, 0], [0, 0, 5.45]], "born_charges_e": [{"site": "Cs", "mean": 1.4, "tensor": [[1.11, 0, 0], [0, 1.85, 0], [0, 0, 1.23]]}, {"site": "Sm", "mean": 3.66, "tensor": [[4.58, 0, 0], [0, 1.76, 0.35], [0, 0.61, 4.63]]}, {"site": "Mn", "mean": 1.38, "tensor": [[1.65, 0, 0], [0, 0.68, 0], [0, 0, 1.81]]}, {"site": "Se1", "mean": -2.13, "tensor": [[-2.21, 0, 0], [0, -1.08, 0], [0, 0, -3.1]]}, {"site": "Se2", "mean": -2.15, "tensor": [[-2.56, 0, 0], [0, -1.61, 0.07], [0, 0.14, -2.29]]}], "infrared_active_frequencies_cm-1": [35, 57, 57, 74, 82, 93, 105, 118, 126, 146, 152, 167, 170, 193, 229, 251], "permittivity_that_each_adds": [0.1, 0.3, 0.07, 0.19, 0.35, 0.12, 0.54, 0.03, 1.72, 0.53, 0.01, 0.59, 0.14, 0.24, 0.07, 0.1], "other_optical_frequencies_cm-1": [47, 47, 48, 56, 81, 82, 84, 124, 125, 126, 142, 147, 159, 179, 192, 212, 255], "highest_polar_longitudinal_frequency_cm-1": 263}, "structure": {"cell": {"a": 4.231, "b": 15.733, "c": 11.189}, "sites": [["Cs", "4c", 0, 0.2606, 0.25], ["Sm", "4a", 0, 0, 0], ["Mn", "4c", 0, 0.5403, 0.25], ["Se", "4c", 0, 0.947, 0.25], ["Se", "8f", 0, 0.3786, 0.5593]], "relaxed_in": "r²SCAN+rVV10", "starting_structure": "a measured one from the Crystallography Open Database"}, "ground_state": {"method": "r²SCAN+rVV10", "program": "our DFT code", "energy_above_hull_meV_per_atom": 0, "magnetic_order_without_4f_moments": "antiferromagnetic"}, "notes_on_the_results": {"notes": ["Perturbation theory here doesn't take r²SCAN with spin, so the electronic permittivity is HSE06's, on the same structure. The field's k-mesh was a little too coarse. So HSE06's response is corrected by half of the change that PBEsol+U shows from that mesh to a converged one, since HSE06's electronic permittivity changed by about that share in our tests. Uncorrected, the mean electronic permittivity is 4.85.", "Of the 5.11 that the ions add to the mean permittivity, 1.72 comes from the vibration at 126 cm⁻¹ (kinetic energy 59% Se and 40% Sm), 0.59 from that at 167 cm⁻¹ (76% Se and 23% Sm) and 0.54 from that at 105 cm⁻¹ (50% Se, 37% Sm and 13% Mn). The lowest vibration that adds 0.1 or more is at 57 cm⁻¹ (38% Cs, 30% Sm and 30% Se), and adds 0.30. The polar vibrations' mean frequency, weighted by what each adds and taken over inverse squares, is 107 cm⁻¹. That leaves out those under 57 cm⁻¹, which together add only 0.10.", "The lowest optical vibration's kinetic energy is 39% Cs, 32% Sm and 27% Se, and the highest one's 70% Mn and 30% Se.", "The structure's symmetry forbids piezoelectricity.", "A comparison in PBEsol, with a U of 3.9 eV on Mn, without dispersion forces, on the crystal relaxed again, gave no result. One of its runs stopped before its end. That relaxation, and any run in PBEsol with phonons or Berry phases, count in this record's times, but not in its values."]}, "run_times": {"this_property": ["Our DFT code, r²SCAN+rVV10 finite-difference Γ-point phonons with their ground state (24 atoms, 24 k-points, spin-polarised): 67 min on 16 vCPUs (AMD EPYC).", "Our DFT code, r²SCAN+rVV10 single point with Berry-phase polarisation, 22 runs (24 atoms, 48 k-points, spin-polarised): 59 s to 4.3 min each on 16 vCPUs, summing to 40 min.", "Our DFT code, HSE06 single point (24 atoms, 8 k-points, spin-polarised): 13 min on 16 vCPUs (AMD EPYC).", "Our DFT code, HSE06 DFPT permittivity and Born charges with their ground state (24 atoms, 8 k-points, spin-polarised): 68 min on 32 vCPUs (AMD EPYC).", "Our DFT code, PBEsol+U single point (24 atoms, 12 k-points, spin-polarised): 52 s on 4 vCPUs (AMD EPYC).", "Our DFT code, PBEsol+U single point, 2 runs (24 atoms, 60 k-points, spin-polarised): 39 to 48 s each on 16 vCPUs (AMD EPYC).", "Our DFT code, PBEsol+U single point with band energies, 4 runs (24 atoms, 60 k-points, spin-polarised): from 47 s (bands at 26 k-points) to 1.8 min (bands at 35 k-points) on 16 vCPUs, summing to 5.3 min.", "Our DFT code, PBEsol+U DFPT permittivity and Born charges with their ground state (24 atoms, 8 k-points, spin-polarised): 6.0 min on 16 vCPUs (Intel Xeon).", "Our DFT code, PBEsol+U DFPT permittivity and Born charges with their ground state (24 atoms, 24 k-points, 192-point k-mesh for the field's response in a reduced basis, spin-polarised): 16 min on 32 vCPUs (Intel Xeon).", "Our DFT code, PBEsol+U relaxation (24 atoms, 12 k-points, spin-polarised, 6 steps): 1.7 min on 16 vCPUs (AMD EPYC).", "Our DFT code, PBEsol+U DFPT Γ-point phonons, permittivity and Born charges with their ground state, unfinished (24 atoms, 24 k-points, spin-polarised): 75 min on 16 vCPUs (AMD EPYC).", "Together these used 101 vCPU-hours."]}}